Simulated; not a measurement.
{"formula": "BaY2Te4", "space_group": "Pnma", "property": "point defect", "of": {"defect": "Y vacancy", "site": ["Y", "4c", 0.059, 0.25, 0.3906]}, "method": {"name": "r²SCAN+rVV10 supercell at one k-point, searched from several starting structures in PBEsol, corrected for its size, and set against HSE06's band edges", "program": "VASP 6.6.1, with our DFT code for the band edges and the permittivity, and pydefect 0.10.1 for the correction", "known_error": "This sort of defect wasn't checked systematically, but donors' levels deeper than 0.1 eV were 0.4 eV from measured ones on average, and anion vacancies' 0.6 eV, and localised holes were up to 0.8 eV too deep; formation energies were 0.5 eV off for Schottky and Frenkel pairs, nearly all in halides, and a like calculation of neutral oxygen vacancies was 0.8 eV off."}, "notes": ["Charges from +1 to −3 were calculated, in a supercell of 84 atoms whose images lie 13.4 Å apart. There, at one mean-value k-point, away from Γ, VASP relaxed 40 defect structures with PBEsol, and then, with r²SCAN+rVV10, the best at each charge that the defect held. A relaxation stops, often at its first step in the second functional, once it is predicted to gain under 4 meV more in the first or 8 meV in the second, and that gain is counted. One that runs out of steps may have up to 50 meV left. The size correction (after Kumagai and Oba) uses a static permittivity of 14.2 to 15.8 by axis. Of two sites it is on the one that is lowest at a charge of −3, by 0.35 eV in PBEsol. Its other charges were started only there, and on another site its levels may differ.", "At a charge of −1 or above, the vacancy's holes can bond the anions around it in many ways. So further starting structures brought those anions together, or moved one towards the empty site. The most promising new structures, if any, were also relaxed in r²SCAN+rVV10, and count where it finds them clearly lower. A still lower one isn't ruled out.", "The remaining notes are on the crystal's structure and ground state.", "Without spin–orbit coupling, a narrow gap in r²SCAN+rVV10 of a compound of Sb, Te, Hg or Tl can be too wide as well as too narrow.", "With spin–orbit coupling a gap in r²SCAN+rVV10 is usually too narrow, so it needn't be nearer the real one than the gap without."], "caution": "Some of these results are doubtful; see the notes after them.", "structure": {"cell": {"a": 13.708, "b": 4.458, "c": 16.193}, "sites": [["Ba", "4c", 0.2385, 0.25, 0.1695], ["Y", "4c", 0.059, 0.25, 0.3906], ["Y", "4c", 0.0815, 0.25, 0.9036], ["Te", "4c", 0.0914, 0.25, 0.5765], ["Te", "4c", 0.2956, 0.25, 0.8387], ["Te", "4c", 0.3723, 0.25, 0.5292], ["Te", "4c", 0.4726, 0.25, 0.284]], "relaxed_in": "r²SCAN+rVV10", "starting_structure": "a measured one from the Crystallography Open Database"}, "values": {"host_band_gap_eV": 1.41, "stable_charges": [1, -1, -2, -3], "further_charges_may_be_stable": true, "transition_levels": [{"charges": "+1/-1", "above_valence_band_eV": 0.37, "below_conduction_band_eV": 1.04}, {"charges": "-1/-2", "above_valence_band_eV": null, "below_conduction_band_eV": null}, {"charges": "-2/-3", "above_valence_band_eV": 0.67, "below_conduction_band_eV": 0.74, "kind": "hole localised at the defect"}], "formation_energy_with_fermi_level_at_valence_band_top_eV": {"+1": 1.97, "-1": 2.71, "-2": 3.13, "-3": 3.79}, "formation_energy_with_fermi_level_in_mid_gap_eV": 1.68, "growth_for_these_energies": {"favours_the_defect": "most", "chemical_potentials_from_elements_at_0_K_eV": {"Y": -4.3}, "in_equilibrium_with": ["solid BaTe₃ from the Materials Project", "solid YTe₃ from the Materials Project"]}, "opposite_growth": {"chemical_potentials_from_elements_at_0_K_eV": {"Y": -0.86}, "in_equilibrium_with": ["solid BaTe from the Materials Project", "solid Y₅Te₆ from Alexandria"], "adds_to_formation_energy_eV": 3.45}, "unpaired_electrons": {"+1": 0, "-1": 0, "-2": 1, "-3": 0}}, "ground_state": {"method": "r²SCAN+rVV10", "program": "our DFT code", "energy_above_hull_meV_per_atom": 0, "magnetic_order": "none"}, "notes_on_the_results": {"notes": ["Aligned by the mean electrostatic potential, HSE06's valence-band top lies 0.22 eV below r²SCAN+rVV10's, and its conduction-band bottom 0.11 eV above r²SCAN+rVV10's, whose gap is 1.08 eV with the supercell's settings. These values leave out spin–orbit coupling, which narrows the ground state's gap by 0.20 eV. Unless it is said below, a deep level stays put while those edges move, so its depth changes by that edge's shift.", "The level (+1/−1) is where those two charges cross, but the charge 0 may be stable between them, since its hole might trap itself in so polar a crystal, and no distortion that would trap it was calculated. The charge of +1 may not be stable at all, since the state at a charge of 0 may lie lower. The level (−1/−2) isn't settled, since if the localised hole comes out too deep, it comes out too near the valence band. The crossing (−1/−3) doesn't depend on that, and lies 0.54 eV above the valence-band top. At the level (−2/−3) the hole is localised on a pair of Te that were 4.22 Å apart. Its energy is taken from the orbital that it empties, in the distorted cell with that orbital filled, since r²SCAN would spread it out, and moves with the valence-band top from r²SCAN to HSE06. In our tests holes that spread this far over their neighbours came out 0.2 to 0.3 eV too deep in a cell of the usual size.", "At a charge of −3, its 6 nearest Te (at first 3.04 to 3.11 Å away) move about 0.05 Å outwards. At a charge of −1, its 6 nearest Te (at first 3.04 to 3.11 Å away) move by up to 0.2 Å outwards and 0.6 Å inwards, and two Te have formed a bond of 2.81 Å. At a charge of +1, one Te atom nearby moves 2.5 Å, into the empty site, and then has 4 Te at 2.96 to 3.11 Å. At a charge of −2 the defect has the localised hole. It is shared by two Te, which close from 4.22 to 3.99 Å and hold 31% and 27% of its orbital.", "The following capture's numbers are only for information, and aren't settled, since the carrier is loosely trapped, and in GaN such a one's emission came out 0.8 eV too low. At a charge of −2 the defect can capture an electron from the conduction-band bottom, which frees 0.74 eV. The atoms then move, by 3.4 amu^½ Å in mass-weighted distance, and give 0.24 eV to phonons, so the emission peaks at 0.50 eV. Of that relaxation, 0.08 eV is the correction for the cell's size, mostly for the ions' polarisation beyond it. The motion and its forces are only those within the cell. By the forces that set off that motion, the phonons' mean energy is 15 meV, and so the Huang–Rhys factor is 16. That makes the band 0.14 eV wide at half its height in the cold, and 0.27 eV at 300 K. The two states' parabolas cross 0.26 eV up, which is the classical barrier to capture without light. Any error in HSE06's gap passes into these energies.", "These further numbers aren't settled. By r²SCAN+rVV10's own states, at +1, 0, −1, −2 and −3, without the trapped one, (0/−1) lies 0.00 eV inside the valence band.", "These numbers aren't settled, and are only for information. Counted from the valence-band top, the runs put the level (−1/−2) at 0.42 eV.", "With the Fermi level less than 0.14 eV below the conduction-band bottom its energy is below zero, so it would form until it had pushed the Fermi level back.", "The charge −2 is stable by only 0.12 eV, which is within this method's error, so it may not be stable at all. No charge more positive than +1 was calculated, though one was stable low in the gap for most such vacancies that we took further, so a level may be missing. At a charge of +1 it has in effect become Te on Y's site beside a vacancy of Te. No barrier to that change was calculated, so a plain vacancy may persist, with other levels. Only the nearest neighbours are listed, so longer bonds may be left out.", "The remaining notes are on the crystal's structure and ground state.", "The ground state's band edges weren't searched for again with spin–orbit coupling, so its gap with that may be too wide."]}, "run_times": {"this_property": ["Our DFT code, r²SCAN single point (28 atoms, 12 k-points): 37 s on 4 vCPUs (AMD EPYC).", "Our DFT code, r²SCAN single point (28 atoms, 60 k-points): 29 s on 16 vCPUs (AMD EPYC).", "Our DFT code, r²SCAN single point with band energies, 2 runs (28 atoms, 12 k-points): 16 s (bands at 7 k-points) and 62 s (bands at 76 k-points) on 16 vCPUs (AMD EPYC).", "Our DFT code, HSE06 single point with band energies (28 atoms, 6 k-points, bands at 2 k-points): 6.2 min on 32 vCPUs (Intel Xeon).", "Our DFT code, r²SCAN single point with band energies (28 atoms, 24 k-points, bands at 4 k-points): 62 s on 4 vCPUs (Intel Xeon Platinum 8259CL).", "Our DFT code, r²SCAN DFPT Γ-point phonons, permittivity and Born charges with their ground state (28 atoms, 24 k-points, further k-points of its own for the field's response): 13 s on one H100 GPU.", "pydefect, finite-size charge corrections, 50 runs: 2 to 7 s each on 4 vCPUs, summing to 1.9 min.", "Its runs, timed or not, include those on the perfect crystal, and any on an element, but not those behind its hull of competing phases."]}}